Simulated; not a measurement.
{"film": "amorphous In–Ga–Zn oxide (In:Ga:Zn = 2:3:1)", "defect": "one H in an oxygen vacancy", "method": "Plane-wave PAW DFT in VASP 6.6.1, with the potentials In_d, Ga_d_GW, Zn, O and H, at 450 eV, in a periodic amorphous cell of about 72 metal atoms, made self-consistent at the one k-point (¼, ¼, ¼). Each run begins with a rough one in PBEsol, which in a charged cell gives a BRMIX warning, as it starts from neutral atoms. Every run is a single point at a structure that r²SCAN relaxed in our DFT code, in a cell that a learned potential had quenched. A defect's structure is a minimum from a search about one site. It needn't be the lowest there, nor its charge the stable one. The cell has one defect for about 100 O, and a uniform background cancels any charge. Its O are matched to the perfect film's by the least movement, which also names any vacant site, and a distance from the defect is from the nearest of that site and its H. r²SCAN and LAK are meta-GGAs, and HSE06 is a screened hybrid. A quadrupole coupling, as NMR sees it, is C_Q = eQV_zz/h, where V_zz is the largest principal value in size of the electric field gradient at the nucleus, with the atoms at rest and no spin. η is that tensor's asymmetry, from 0 to 1, and near 1 the sign of C_Q means little. Q is 2.85783 for ²H, −25.58 for ¹⁷O, 772 for ¹¹⁵In, 107 for ⁷¹Ga and 122 for ⁶⁷Zn, in mb (Pyykkö, Mol. Phys. 116, 1328, 2018), the last good to 8%. The cores are frozen, so their polarisation is left out. The atoms described are any H, any hydroxyl's O, the nearest metal to any H on metal and, where electrons are trapped, the nearby metal or pair of metals whose spheres gain most s electrons in r²SCAN. Beside an H, those must also match the metals that hold the electrons in our DFT code. If that leaves no O or no metal, the most changed one is added, which is that within 4 Å whose 1s level the defect moves most, up or down. In, Ga and Zn count as bonded to O within 2.65, 2.35 and 2.5 Å, and to H within 2.45, 2.2 and 2.25, and H to O within 1.3.", "film's_making": "The film is modelled by 8 cubic, periodic and stoichiometric cells of 174 atoms, with no surface and no hydrogen of their own. A learned potential cooled each from a melt, at 10 K/ps from 1,900 to 700 K, at no pressure. r²SCAN relaxed the cells to zero pressure, though a cube keeps a shear stress of about 1 GPa, and aged them: it put a vacancy (neutral, and +2) or a proton at each O, or a hydride beside each metal atom, relaxed, undid that and relaxed again, and kept any form that was over 0.04 eV lower with no O–O or metal–metal bond. A wider search can still find lower ones. A sputtered or ALD film isn't made so, and its structure may differ.", "known_errors": "Against PySCF's r²SCAN with all electrons in 11 small molecules, the gradients at In, Ga and Zn were on average 10 to 12% too small with the usual potentials, and 2 to 4% with semicore ones, which free the next s and p shells. With either they were about 4% too small at O, and 3% too large at H. In four cells of amorphous InGaZnO₄, semicore potentials raised In's by 10%, Ga's by 9% and Zn's by 4%. No value here is corrected for that. In five defects' cells with the usual potentials, a cutoff of 600 eV or four k-points moved an element's in r²SCAN by under 1% on average. No larger cell was tried, and no second code has repeated a film.", "lab_check": "Against seven measured couplings of Zn, Ga and O in crystalline oxides and hydroxides, r²SCAN's median miss was 20%, which misses our bar of 15%, LAK's 20% and HSE06's 18%. r²SCAN's were 20 to 26% too small at three Ga, 43% at the one Zn, and up to 17% too large at three O. With semicore potentials, which we tried afterwards, its median miss was 18%. We found none at In or H, or in a film.", "series": "Quadrupole couplings: single H atoms in oxygen vacancies in amorphous In–Ga–Zn oxide (In:Ga:Zn = 2:3:1)", "cell": {"name": "cell 8, site 119", "atoms_with_no_defect": "In24 Ga36 Zn12 O102", "side_Å": 12.92, "film's_density_g/cm³": 5.81}, "charge": "+1", "hydrogen_is": "H on metal", "metals_about_the_vacant_site_in_the_perfect_film": "InGaZn", "atoms_within_4_Å_of_the_defect_or_described_below,_by_their_numbers_in_this_cell,_xyz_in_Å": "the vacant site: -0.03 0.36 0.17; H 173: 0.00 0.00 0.00; In 20: 0.62 1.08 -1.26; Zn 71: -1.59 -1.02 -0.35; Ga 48: 1.22 1.43 1.98; O 72: 1.40 2.39 0.34; O 166: 1.24 -0.39 2.26; O 120: -2.19 0.56 -1.55; O 97: -0.69 -1.85 -1.93; O 108: -1.95 -1.15 1.64; O 149: -2.24 1.65 1.61; O 131: 2.10 -2.03 -0.68; O 111: -0.77 3.03 -1.25; In 19: 1.73 -2.23 1.42; In 3: -2.63 2.22 -0.35; O 132: -0.04 -3.15 0.79; O 145: 0.05 0.96 -3.23; O 119: 2.50 0.50 -2.23; Ga 45: 0.86 -2.76 -1.89; O 147: 0.16 2.14 3.31; Ga 26: -1.29 -2.77 2.27; Ga 42: -1.48 2.84 2.79; O 125: -3.26 -1.94 -1.04; Ga 44: -3.05 0.01 2.69; Ga 54: 3.58 -1.06 -1.29; Ga 31: -1.73 0.52 -3.54; O 113: 3.98 0.35 -0.13", "about_this_form": ["The film doesn't go back once this defect is undone, so its changes include a lasting rearrangement."], "nuclei": [{"nucleus": "²H of atom 173", "is": "an H on metal", "neighbours_(and_how_many_O_each_metal_has)": "In at 1.77 Å (4 O), Zn at 1.92 Å (4 O); nearest O at 2.61 and 2.74 Å", "C_Q_MHz": {"r²SCAN": 0.052, "LAK": 0.054, "HSE06": 0.053}, "η": {"r²SCAN": 0.37, "LAK": 0.38, "HSE06": 0.38}}, {"nucleus": "¹⁷O of atom 108", "is": "the most changed O within 4 Å", "neighbours_(and_how_many_O_each_metal_has)": "Ga at 1.86 Å (5 O), Ga at 1.91 Å (5 O), Zn at 2.03 Å (4 O)", "from_the_defect_Å": 2.8, "in_the_perfect_film": "Ga at 1.90 Å (5 O), Ga at 1.92 Å (5 O), Ga at 1.94 Å (5 O)", "moved_from_there_Å": 0.67, "in_the_perfect_film_in_r²SCAN": {"C_Q_MHz": 4.82, "η": 0.49}, "C_Q_MHz": {"r²SCAN": 6.67, "LAK": 6.3, "HSE06": 6.86}, "η": {"r²SCAN": 0.32, "LAK": 0.33, "HSE06": 0.35}}, {"nucleus": "¹¹⁵In of atom 20", "is": "the nearest metal to an H on metal", "neighbours": "O at 2.06, 2.19, 2.21 and 2.39 Å; H at 1.77 Å; nearest metal Zn at 3.18 Å", "from_the_defect_Å": 1.72, "in_the_perfect_film": "O at 2.06, 2.08, 2.14, 2.20 and 2.32 Å; nearest metal Zn at 3.20 Å", "moved_from_there_Å": 0.46, "in_the_perfect_film_in_r²SCAN": {"C_Q_MHz": 178, "η": 0.93}, "C_Q_MHz": {"r²SCAN": -369, "LAK": -365, "HSE06": -387}, "η": {"r²SCAN": 0.49, "LAK": 0.49, "HSE06": 0.49}}], "other_atoms_within_4_Å": {"columns": "the atom (and its neighbours), its distance from the defect in Å, C_Q in MHz in the perfect film in r²SCAN, the same here in r²SCAN, LAK and HSE06, and η here in r²SCAN", "rows": ["Zn 71 (4 O and 1 H, was 4 O) 1.92 -19.8 13.1 13.6 13.6 0.79", "Ga 48 (4 O, was 5 O) 2.45 -11.7 13.6 13.8 14.1 0.53", "O 72 (In3Ga, was In3Zn) 2.49 -2.43 -2.88 -2.83 -2.91 0.50", "O 166 (InGa2) 2.56 3.44 5.92 5.60 6.10 0.77", "O 120 (In2GaZn) 2.74 -2.70 -2.38 -2.29 -2.45 0.45", "O 97 (InGaZn) 2.77 3.54 3.87 3.58 4.06 0.51", "O 149 (InGa2, was InGa3) 2.94 3.32 5.43 5.05 5.68 0.34", "O 131 (InGa2) 3.00 5.58 5.43 5.05 5.69 0.14", "O 111 (In3Ga) 3.11 2.16 2.41 2.27 -2.53 0.99", "In 19 (5 O) 3.16 205 -141 -139 -149 0.93", "In 3 (5 O) 3.24 123 -131 -132 -140 0.42", "O 132 (In2Ga) 3.25 3.46 3.59 3.38 3.73 0.59", "O 145 (InGaZn2) 3.37 -2.57 -2.21 -2.03 -2.37 0.94", "O 119 (InGa2Zn) 3.39 3.16 3.22 3.16 3.29 0.76", "Ga 45 (4 O) 3.45 14.0 -14.0 -14.1 -14.6 0.77", "O 147 (Ga3) 3.62 5.96 6.02 5.67 6.22 0.05", "Ga 26 (5 O) 3.80 -7.1 10.3 10.5 10.8 0.93", "Ga 42 (4 O) 3.90 -20.1 20.1 20.3 20.8 0.60", "O 125 (In3Zn) 3.93 3.09 -3.96 -3.73 -4.18 0.46", "Ga 44 (5 O) 3.95 25.9 -20.3 -20.5 -21.3 0.80", "Ga 54 (5 O) 3.95 13.9 16.8 17.2 17.5 0.76", "Ga 31 (5 O) 3.98 21.6 -19.1 -19.3 -19.7 0.97", "O 113 (InGa2) 4.00 4.53 4.14 3.74 4.45 0.59"]}, "run_times": ["r²SCAN ground state, with core levels and field gradients, in VASP, 2 runs (174 atoms): 685 to 721 s each on 16 vCPUs (AMD EPYC, Intel Xeon).", "LAK ground state, with core levels and field gradients, in VASP (174 atoms): 927 s on 16 vCPUs (AMD EPYC).", "HSE06 ground state, with core levels and field gradients, in VASP (174 atoms): 3,079 s on 16 vCPUs (AMD EPYC)."]}